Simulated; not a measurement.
{"formula": "Ca2Ge", "space_group": "Pnma", "property": "large polarons", "method": {"name": "r²SCAN, by Fröhlich's model and Feynman's solution of it, from the band masses, the Born charges and the vibrations at Γ", "program": "dft", "known_error": "In our tests on six simple semiconductors and halides, the electrons' coupling lay within 20% of the value that follows from measurements in five (listed by Devreese, arXiv:cond-mat/0004497) and was half of it in CuCl (whose measured phonon we took from memory), and holes, edges of d or f bands and compounds of Pb, Bi or Po weren't tested."}, "notes": ["Masses are in electron masses, at the polar phonons' energy from each band edge, and α is the Fröhlich coupling. The model leaves out short-range forces, which can trap a carrier whatever its α."], "caution": "Some of these results are doubtful; see the notes after them.", "structure": {"cell": {"a": 7.654, "b": 4.832, "c": 9.015}, "sites": [["Ca", "4c", 0.0188, 0.25, 0.1768], ["Ca", "4c", 0.1531, 0.25, 0.5757], ["Ge", "4c", 0.2536, 0.25, 0.8966]], "relaxed_in": "r²SCAN", "starting_structure": "a calculated one from the Materials Project"}, "values": {"electron_frohlich_coupling": 0.538, "electron_polaron_binding_meV": 12, "electron_polaron_mass_m_e": 0.32, "hole_frohlich_coupling": 0.705, "hole_polaron_binding_meV": 16, "hole_polaron_mass_m_e": 0.45, "mean_longitudinal_polar_phonon_meV": 23}, "ground_state": {"method": "r²SCAN", "program": "dft", "energy_above_hull_meV_per_atom": 0, "magnetic_order": "none"}, "notes_on_the_results": {"notes": ["ε∞ is 12.80 and ε₀ is 24.5, and 1/ε∞ − 1/ε₀, as a mean over directions, is 0.0373. The longitudinal polar modes that screen most lie between 19 and 28 meV.", "Electrons, at Γ: the conductivity mass is 0.29, and α uses ⟨√m⟩² = 0.35. Summed over the polar modes, α is 0.54, and with a mean phonon of 23 meV the length √(ħ/2mω) is 22.0 Å. The polaron is bound by 12.3 meV, and its mass is 0.32. With the band's anisotropy, the coupling is taken to add to the polaron's mass as α = 0.68 would in a round band. By direction and band, the masses run from about 0.13 to 0.71 or more, so one mass stands for them only roughly.", "Holes, at Γ: the conductivity mass is 0.37, and α uses ⟨√m⟩² = 0.59. Summed over the polar modes, α is 0.71, and with a mean phonon of 23 meV the length √(ħ/2mω) is 16.7 Å. The polaron is bound by 16.4 meV, and its mass is 0.45. With the band's anisotropy, the coupling is taken to add to the polaron's mass as α = 1.14 would in a round band. By direction and band, the masses run from about 0.13 to 1.9 or more, so one mass stands for them only roughly.", "With so narrow a calculated gap, ε∞ and a light band's mass can be far off, and the polarons' values with them.", "The remaining notes are on the crystal's structure and ground state.", "At its size, the gap in r²SCAN is typically 20 to 40% too narrow, by our tests, and can be under half the real one."]}, "run_times": {"this_property": ["r²SCAN DFPT Γ-point phonons, permittivity and Born charges with their ground state (12 atoms, 120 k-points, further k-points of its own for the field's response): 1.8 min on 16 vCPUs (AMD EPYC).", "r²SCAN single point with band energies (12 atoms, 72 k-points, bands at 56 k-points): 8 s on 16 vCPUs (AMD EPYC).", "r²SCAN single point with band energies (12 atoms, 72 k-points, bands at 4 k-points): 13 s on 4 vCPUs (Intel Xeon).", "Together these used 32 vCPU-minutes."]}}